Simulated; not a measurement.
{"formula": "RbCuZrS3", "space_group": "Cmcm", "property": "relaxed structure and ground state", "method": {"name": "BEEF-vdW", "program": "VASP 6.6.1", "in_general": "The crystal is relaxed with density functional theory in VASP, a plane-wave PAW code, using BEEF-vdW, a nonlocal van der Waals functional that was trained on molecules, solids and surfaces, with spin. DFT starts from a learned potential's guess (PET-MAD or PET-OMat) where that lies near the starting structure, and from the starting structure too where the guess goes far. A few collinear magnetic orders are tried wherever a moment survives, and the relaxation keeps the starting symmetry unless such an order lowers it. All this is at 0 K, for perfectly ordered crystals, without zero-point energy, spin–orbit coupling or a Hubbard U. VASP gives the energies, forces and stresses, and our own optimiser moves the atoms and the cell, with the stress corrected for the finite cutoff."}, "values": {"volume_Å3_per_atom": 23.48, "density_g_per_cm3": 3.97, "formation_energy_eV_per_atom": -1.302, "band_gap_eV": 0.73, "least_direct_gap_eV": 0.73, "magnetic_order": "none"}, "structure": {"cell": {"a": 3.801, "b": 14.993, "c": 9.888}, "sites": [["Rb", "4c", 0, 0.2567, 0.25], ["Cu", "4c", 0, 0.5339, 0.25], ["Zr", "4a", 0, 0, 0], ["S", "4c", 0, 0.941, 0.25], ["S", "8f", 0, 0.3854, 0.551]], "relaxed_in": "BEEF-vdW", "starting_structure": "a calculated one from the Alexandria database", "before_relaxation": {"space_group": "Cmcm", "cell": {"a": 3.785, "b": 14.941, "c": 9.861}, "sites": [["Rb", "4c", 0, 0.2562, 0.25], ["Cu", "4c", 0, 0.5328, 0.25], ["Zr", "4a", 0, 0, 0], ["S", "4c", 0, 0.94, 0.25], ["S", "8f", 0, 0.385, 0.5535]]}}, "notes_on_the_results": {"notes": ["Relaxed RbCuZrS₃: space group Cmcm, 12 atoms in the primitive cell, 23.48 Å³ per atom, 3.97 g/cm³", "Neighbours: Rb has 8 S (2 at 3.35, 4 at 3.47 and 2 at 3.55 Å). Cu has 4 S (2 at 2.31 and 2 at 2.36 Å) and 4 Zr at 3.16 Å [CuS₄ tetrahedron, angles 108 to 117°]. Zr has 6 S (4 at 2.61 and 2 at 2.63 Å) and 4 Cu at 3.16 Å [ZrS₆ octahedron, angles 87 to 93°]. S1 has 2 Cu at 2.36 Å (108° apart), 2 Zr at 2.63 Å and 2 Rb at 3.35 Å. S2 has 1 Cu at 2.31 Å, 2 Zr at 2.61 Å and 3 Rb (2 at 3.47 and 1 at 3.55 Å). The shortest Rb–Rb distance is 3.80 Å, Cu–Cu 3.80 Å, Zr–Zr 3.80 Å and Rb–Cu 3.84 Å.", "Formation energy: −1.302 eV per atom, from bcc Rb (space group Im-3m), fcc Cu (space group Fm-3m), hcp Zr (space group P6_3/mmc) and orthorhombic S₈ (space group Fddd).", "Magnetism: no moments survive from a start with parallel spins.", "Band gap (BEEF-vdW): 0.73 eV, direct, at Γ."]}, "run_times": {"this_calculation": ["The learned potential PET-MAD, first guess at the structure, which DFT may not use (12 atoms): 14 s on 4 vCPUs (Intel Xeon).", "VASP, BEEF-vdW single point, 2 runs (12 atoms): 88 s (20 k-points, spin-polarised, light settings) and 2.5 min (80 k-points) on 16 vCPUs (AMD EPYC).", "The learned potential PET-OMat, finite-difference Hessian to precondition DFT's relaxation (12 atoms): 8 s on 4 vCPUs (AMD EPYC).", "VASP, BEEF-vdW relaxation (12 atoms, 48 k-points, 4 steps): 3.4 min on 16 vCPUs (AMD EPYC).", "VASP, BEEF-vdW single point with band energies (12 atoms, 80 k-points, bands at 103 k-points): 4.2 min on 16 vCPUs (AMD EPYC).", "Together these used 3.1 vCPU-hours."]}}